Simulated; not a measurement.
{"series": "Wet etching of Si(NH₂)₃–N(CH₃)SiH₃, with 3 further water molecules", "what_changes": "the etchant", "about": "These values are gathered from the members' own records, and the series may have further members that aren't given here. A pair of members is compared in the methods that have both. The methods disagree on it if two put it in opposite orders, each by more than any stated margin, and it's otherwise too close to tell if one is within that margin. Signs are counted likewise. A percentage is null where the mean size is within the margin. Agreement between methods doesn't show that they're right.", "quantities": [{"quantity": "the free-energy barrier at 25 °C, in kJ/mol, as the largest rise from the separate reactants, their complex or an intermediate", "methods_and_checks": ["Each cluster is a free molecule, whose name gives the bond that breaks after a dash, or as atoms 1 and 2 of its SMILES, and one step's rate isn't a film's etch rate. The functionals' values are def2-TZVPD single points by PySCF 2.15.1, in SMD water unless another continuum is named, on B3LYP-D4's structures, which a learned potential proposed, and with B3LYP-D4's vibrations. Any CCSD(T) is Psi4 1.11's DLPNO, with MP2's correction to the basis limit and ωB97M-V's solvation. The separate reactants are the cluster alone, and the etchant with its waters, each at 1 mol/L but for water, which is pure. Every method's barrier is along the path whose top is the lowest found by ωB97M-V, though it may start from a minimum beside that path, and every method's highest free energy is on that same path, which needn't be the lowest by the other methods. These calculations missed their check against measurements. ωB97M-V's barriers are 13 kJ/mol (17%) off on average for molecules in water, and order 49 of 53 clearly different pairs rightly, but its differences are about as far off as the measured ones are large. Against films' etch rates it's 27 kJ/mol (30%) off for Si, Ge and their compounds, and 44 (54%) too low for metals' oxides. It orders only 24 of 35 clear pairs of films rightly, and wrongly makes nitride faster than silica in dilute HF, and Ge slower than Si in H₂O₂.", {"for": ["OH⁻", "H₃O⁺ (hydrolysis)", "water, helped by H₃PO₄"], "about": "Water's own path also runs in such a bath, so a barrier above water's doesn't mean that this etchant slows the step."}, {"for": ["HF with H₃O⁺"], "about": "The etchant's parts start together, and the cost of bringing them together from a dilute bath is left out."}]}, {"quantity": "the path's highest free energy above the separate reactants at 25 °C, in kJ/mol", "methods_and_checks": ["Each cluster is a free molecule, whose name gives the bond that breaks after a dash, or as atoms 1 and 2 of its SMILES, and one step's rate isn't a film's etch rate. The functionals' values are def2-TZVPD single points by PySCF 2.15.1, in SMD water unless another continuum is named, on B3LYP-D4's structures, which a learned potential proposed, and with B3LYP-D4's vibrations. Any CCSD(T) is Psi4 1.11's DLPNO, with MP2's correction to the basis limit and ωB97M-V's solvation. The separate reactants are the cluster alone, and the etchant with its waters, each at 1 mol/L but for water, which is pure. Every method's barrier is along the path whose top is the lowest found by ωB97M-V, though it may start from a minimum beside that path, and every method's highest free energy is on that same path, which needn't be the lowest by the other methods. These calculations missed their check against measurements. ωB97M-V's barriers are 13 kJ/mol (17%) off on average for molecules in water, and order 49 of 53 clearly different pairs rightly, but its differences are about as far off as the measured ones are large. Against films' etch rates it's 27 kJ/mol (30%) off for Si, Ge and their compounds, and 44 (54%) too low for metals' oxides. It orders only 24 of 35 clear pairs of films rightly, and wrongly makes nitride faster than silica in dilute HF, and Ge slower than Si in H₂O₂.", {"for": ["OH⁻", "H₃O⁺ (hydrolysis)", "water, helped by H₃PO₄"], "about": "Water's own path also runs in such a bath, so a barrier above water's doesn't mean that this etchant slows the step."}, {"for": ["HF with H₃O⁺"], "about": "The etchant's parts start together, and the cost of bringing them together from a dilute bath is left out."}], "members": [{"member": "water", "ωB97M-V": 83.4, "PBE0-D3(BJ)": 77.2, "r²SCAN-D4": 71.0, "LC-ωPBE-D3(BJ)": 80.6, "ωB97M-V in C-PCM": 90.4}, {"member": "OH⁻", "ωB97M-V": 64.4, "PBE0-D3(BJ)": 67.7, "r²SCAN-D4": 61.3, "LC-ωPBE-D3(BJ)": 70.7}, {"member": "H₃O⁺ (hydrolysis)", "ωB97M-V": 4.1, "PBE0-D3(BJ)": -4.3, "r²SCAN-D4": -8.6, "LC-ωPBE-D3(BJ)": -1.7, "ωB97M-V in C-PCM": 7.9}, {"member": "HF", "ωB97M-V": 13.0, "PBE0-D3(BJ)": 17.0, "r²SCAN-D4": 11.4, "LC-ωPBE-D3(BJ)": 12.8, "ωB97M-V in C-PCM": 27.7}, {"member": "F⁻", "ωB97M-V": 78.7, "PBE0-D3(BJ)": 73.7, "r²SCAN-D4": 65.0, "LC-ωPBE-D3(BJ)": 82.2, "ωB97M-V in C-PCM": 84.7}, {"member": "HF₂⁻", "ωB97M-V": 53.1, "PBE0-D3(BJ)": 50.1, "r²SCAN-D4": 37.2, "LC-ωPBE-D3(BJ)": 52.7, "ωB97M-V in C-PCM": 68.0}, {"member": "HF with H₃O⁺", "ωB97M-V": -31.3, "PBE0-D3(BJ)": -31.8, "r²SCAN-D4": -30.9, "LC-ωPBE-D3(BJ)": -36.1, "ωB97M-V in C-PCM": -35.1}, {"member": "H₃PO₄", "ωB97M-V": 8.4, "PBE0-D3(BJ)": 4.4, "r²SCAN-D4": 3.4, "LC-ωPBE-D3(BJ)": 1.4, "ωB97M-V in C-PCM": 22.2}, {"member": "water, helped by H₃PO₄", "ωB97M-V": 2.0, "PBE0-D3(BJ)": -3.7, "r²SCAN-D4": -2.6, "LC-ωPBE-D3(BJ)": -2.6, "ωB97M-V in C-PCM": 18.5}]}, {"quantity": "the free energy of the whole reaction with the neutral reagent, between separate molecules with no explicit water at 25 °C, in kJ/mol", "methods_and_checks": ["Each cluster is a free molecule, whose name gives the bond that breaks after a dash, or as atoms 1 and 2 of its SMILES, and one step's rate isn't a film's etch rate. The functionals' values are def2-TZVPD single points by PySCF 2.15.1, in SMD water unless another continuum is named, on B3LYP-D4's structures, which a learned potential proposed, and with B3LYP-D4's vibrations. Any CCSD(T) is Psi4 1.11's DLPNO, with MP2's correction to the basis limit and ωB97M-V's solvation. The separate reactants are the cluster alone, and the etchant with its waters, each at 1 mol/L but for water, which is pure.", "Against eight measured equilibria, ωB97M-V's net reactions are 28 kJ/mol (109%) too favourable for the four in which HF replaces a borate's OH, and 6 (47%) off on average for the rest.", {"for": ["HF"], "about": "Against the NBS tables (Wagman et al., J. Phys. Chem. Ref. Data 11, Suppl. 2, 1982), ωB97M-V in SMD hydrates a lone HF 14 kJ/mol (43%) too weakly, and a water 4 kJ/mol (16%) too strongly, which by itself makes the side with HF too high."}], "members": [{"member": "water", "ωB97M-V": -48.8, "PBE0-D3(BJ)": -46.4, "r²SCAN-D4": -52.4, "LC-ωPBE-D3(BJ)": -44.5, "CCSD(T)": -47.5, "ωB97M-V in C-PCM": -50.6}, {"member": "HF", "ωB97M-V": -94.9, "PBE0-D3(BJ)": -90.9, "r²SCAN-D4": -99.5, "LC-ωPBE-D3(BJ)": -90.4, "CCSD(T)": -92.3, "ωB97M-V in C-PCM": -93.7}, {"member": "H₃PO₄", "note": "The form of N[Si](N)(N)OP(=O)(O)O that is used has NH₃(Si) and O(P) in place of the named form's NH₂(Si) and OH(P), since none was found that is clearly lower by ωB97M-V.", "ωB97M-V": -83.4, "PBE0-D3(BJ)": -86.2, "r²SCAN-D4": -90.1, "LC-ωPBE-D3(BJ)": -87.2, "CCSD(T)": -82.3, "ωB97M-V in C-PCM": -71.9}], "agreement": {"margin": 4.0, "all methods": {"on_each_member's_sign": {"agree": 3, "disagree": 0}, "on_each_pair's_order": {"agree": 2, "disagree": 0, "too_close_to_tell": 1}}, "PBE0-D3(BJ) against ωB97M-V": {"on_each_member's_sign": {"agree": 3, "disagree": 0}, "on_each_pair's_order": {"agree": 3, "disagree": 0}, "mean_difference": 1.2, "mean_absolute_difference_as_percent_of_the_mean_size": 4.1, "mean_absolute_difference_in_changes_between_members_as_percent_of_their_mean_size": 14.8}, "r²SCAN-D4 against ωB97M-V": {"on_each_member's_sign": {"agree": 3, "disagree": 0}, "on_each_pair's_order": {"agree": 3, "disagree": 0}, "mean_difference": -4.97, "mean_absolute_difference_as_percent_of_the_mean_size": 6.6, "mean_absolute_difference_in_changes_between_members_as_percent_of_their_mean_size": 6.7}, "LC-ωPBE-D3(BJ) against ωB97M-V": {"on_each_member's_sign": {"agree": 3, "disagree": 0}, "on_each_pair's_order": {"agree": 2, "disagree": 0, "too_close_to_tell": 1}, "mean_difference": 1.67, "mean_absolute_difference_as_percent_of_the_mean_size": 5.5, "mean_absolute_difference_in_changes_between_members_as_percent_of_their_mean_size": 18.0}, "CCSD(T) against ωB97M-V": {"on_each_member's_sign": {"agree": 3, "disagree": 0}, "on_each_pair's_order": {"agree": 3, "disagree": 0}, "mean_difference": 1.67, "mean_absolute_difference_as_percent_of_the_mean_size": 2.2, "mean_absolute_difference_in_changes_between_members_as_percent_of_their_mean_size": 3.3}, "ωB97M-V in C-PCM against ωB97M-V": {"on_each_member's_sign": {"agree": 3, "disagree": 0}, "on_each_pair's_order": {"agree": 3, "disagree": 0}, "mean_difference": 3.63, "mean_absolute_difference_as_percent_of_the_mean_size": 6.4, "mean_absolute_difference_in_changes_between_members_as_percent_of_their_mean_size": 28.9}}}]}